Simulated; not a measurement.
{"series": "on hydroxylated α-Al₂O₃(0001), with 15.3 bridging OH per nm²: SiH₂Cl₂ loses one Cl after another, the first as it arrives from the gas", "what_changes": "the number of ligands already lost", "about": "These values are gathered from the members' own records, and the series may have further members that aren't given here. A pair of members is compared in the methods that have both. The methods disagree on it if two put it in opposite orders, each by more than any stated margin, and it's otherwise too close to tell if one is within that margin. Signs are counted likewise. A percentage is null where the mean size is within the margin. Agreement between methods doesn't show that they're right.", "quantities": [{"quantity": "the barrier from the lowest earlier minimum on the surface to the saddle, in eV", "methods_and_checks": ["Plane-wave PAW DFT on slabs in the DFT code, with no zero-point terms. A learned potential proposed the structures, r²SCAN+rVV10 converged them, and any other method is a single point on those. This sort of step missed our check against measurements. Against 4 measured apparent activation energies, of silanes with silica's OH and of water with Al–CH₃, with zero-point terms added, r²SCAN+rVV10 was off by 0.27 eV on average (31% of their mean size), and too low in 2. On the same structures the error was 0.26 eV (30%) in HSE06-D3(BJ), 0.28 eV (33%) in rev-vdW-DF2, 0.48 eV (56%) in RPBE. Of 5 differences over 0.3 eV between those cases, r²SCAN+rVV10 had the right sign in 3, and was off by 0.45 eV (55%) on average. One reference was measured in supercritical CO₂, and one is our slope through two measured rates. No barrier of a metal precursor, or on a nitride, was checked. As a rough test of energies, one molecule's ligand exchanges in r²SCAN+rVV10 released this share of a whole cycle's measured heat, which includes the film's condensation: 72% for Al₂O₃. RPBE has no dispersion term, so can put a state that dispersion binds, as it does a large adsorbed molecule, far too high. The methods' agreement is therefore also counted without it."], "members": [{"member": "0", "note": "Its own record lists a doubt. Its largest rise ends at a product far above its lowest.", "r²SCAN+rVV10": 0.32, "HSE06-D3(BJ)": 0.34, "rev-vdW-DF2": 0.31, "RPBE": 0.87, "ωB97M-V": 0.41}, {"member": "1", "r²SCAN+rVV10": 0.52, "HSE06-D3(BJ)": 0.47, "rev-vdW-DF2": 0.5, "RPBE": 0.62, "ωB97M-V": 0.57}], "agreement": {"margin": 0.03, "all methods but RPBE": {"on_each_member's_sign": {"agree": 2, "disagree": 0}, "on_each_pair's_order": {"agree": 1, "disagree": 0}}, "all methods": {"on_each_member's_sign": {"agree": 2, "disagree": 0}, "on_each_pair's_order": {"agree": 0, "disagree": 1}}, "HSE06-D3(BJ) against r²SCAN+rVV10": {"on_each_member's_sign": {"agree": 2, "disagree": 0}, "on_each_pair's_order": {"agree": 1, "disagree": 0}, "mean_difference": -0.015, "mean_absolute_difference_as_percent_of_the_mean_size": 8.3, "mean_absolute_difference_in_changes_between_members_as_percent_of_their_mean_size": 35.0}, "rev-vdW-DF2 against r²SCAN+rVV10": {"on_each_member's_sign": {"agree": 2, "disagree": 0}, "on_each_pair's_order": {"agree": 1, "disagree": 0}, "mean_difference": -0.015, "mean_absolute_difference_as_percent_of_the_mean_size": 3.6, "mean_absolute_difference_in_changes_between_members_as_percent_of_their_mean_size": 5.0}, "ωB97M-V against r²SCAN+rVV10": {"on_each_member's_sign": {"agree": 2, "disagree": 0}, "on_each_pair's_order": {"agree": 1, "disagree": 0}, "mean_difference": 0.07, "mean_absolute_difference_as_percent_of_the_mean_size": 16.7, "mean_absolute_difference_in_changes_between_members_as_percent_of_their_mean_size": 20.0}, "RPBE against r²SCAN+rVV10": {"on_each_member's_sign": {"agree": 2, "disagree": 0}, "on_each_pair's_order": {"agree": 0, "disagree": 1}, "mean_difference": 0.325, "mean_absolute_difference_as_percent_of_the_mean_size": 77.4, "mean_absolute_difference_in_changes_between_members_as_percent_of_their_mean_size": 225.0}}}, {"quantity": "the largest rise on the whole way from the reactants to the products, any desorption included, in eV", "methods_and_checks": ["Plane-wave PAW DFT on slabs in the DFT code, with no zero-point terms. A learned potential proposed the structures, r²SCAN+rVV10 converged them, and any other method is a single point on those. This sort of step missed our check against measurements. Against 4 measured apparent activation energies, of silanes with silica's OH and of water with Al–CH₃, with zero-point terms added, r²SCAN+rVV10 was off by 0.27 eV on average (31% of their mean size), and too low in 2. On the same structures the error was 0.26 eV (30%) in HSE06-D3(BJ), 0.28 eV (33%) in rev-vdW-DF2, 0.48 eV (56%) in RPBE. Of 5 differences over 0.3 eV between those cases, r²SCAN+rVV10 had the right sign in 3, and was off by 0.45 eV (55%) on average. One reference was measured in supercritical CO₂, and one is our slope through two measured rates. No barrier of a metal precursor, or on a nitride, was checked. As a rough test of energies, one molecule's ligand exchanges in r²SCAN+rVV10 released this share of a whole cycle's measured heat, which includes the film's condensation: 72% for Al₂O₃. RPBE has no dispersion term, so can put a state that dispersion binds, as it does a large adsorbed molecule, far too high. The methods' agreement is therefore also counted without it."], "members": [{"member": "0", "note": "Its own record lists a doubt. Its largest rise ends at a product far above its lowest.", "r²SCAN+rVV10": 0.67, "HSE06-D3(BJ)": 0.67, "rev-vdW-DF2": 0.62, "RPBE": 1.04, "ωB97M-V": 0.6}, {"member": "1", "r²SCAN+rVV10": 0.82, "HSE06-D3(BJ)": 0.8, "rev-vdW-DF2": 0.73, "RPBE": 0.62, "ωB97M-V": 0.77}], "agreement": {"margin": 0.03, "all methods but RPBE": {"on_each_member's_sign": {"agree": 2, "disagree": 0}, "on_each_pair's_order": {"agree": 1, "disagree": 0}}, "all methods": {"on_each_member's_sign": {"agree": 2, "disagree": 0}, "on_each_pair's_order": {"agree": 0, "disagree": 1}}, "HSE06-D3(BJ) against r²SCAN+rVV10": {"on_each_member's_sign": {"agree": 2, "disagree": 0}, "on_each_pair's_order": {"agree": 1, "disagree": 0}, "mean_difference": -0.01, "mean_absolute_difference_as_percent_of_the_mean_size": 1.3, "mean_absolute_difference_in_changes_between_members_as_percent_of_their_mean_size": 13.3}, "rev-vdW-DF2 against r²SCAN+rVV10": {"on_each_member's_sign": {"agree": 2, "disagree": 0}, "on_each_pair's_order": {"agree": 1, "disagree": 0}, "mean_difference": -0.07, "mean_absolute_difference_as_percent_of_the_mean_size": 9.4, "mean_absolute_difference_in_changes_between_members_as_percent_of_their_mean_size": 26.7}, "ωB97M-V against r²SCAN+rVV10": {"on_each_member's_sign": {"agree": 2, "disagree": 0}, "on_each_pair's_order": {"agree": 1, "disagree": 0}, "mean_difference": -0.06, "mean_absolute_difference_as_percent_of_the_mean_size": 8.1, "mean_absolute_difference_in_changes_between_members_as_percent_of_their_mean_size": 13.3}, "RPBE against r²SCAN+rVV10": {"on_each_member's_sign": {"agree": 2, "disagree": 0}, "on_each_pair's_order": {"agree": 0, "disagree": 1}, "mean_difference": 0.085, "mean_absolute_difference_as_percent_of_the_mean_size": 38.3, "mean_absolute_difference_in_changes_between_members_as_percent_of_their_mean_size": 380.0}}}, {"quantity": "the reaction energy, in eV", "methods_and_checks": ["Plane-wave PAW DFT on slabs in the DFT code, with no zero-point terms. A learned potential proposed the structures, r²SCAN+rVV10 converged them, and any other method is a single point on those. This sort of step missed our check against measurements. Against 4 measured apparent activation energies, of silanes with silica's OH and of water with Al–CH₃, with zero-point terms added, r²SCAN+rVV10 was off by 0.27 eV on average (31% of their mean size), and too low in 2. On the same structures the error was 0.26 eV (30%) in HSE06-D3(BJ), 0.28 eV (33%) in rev-vdW-DF2, 0.48 eV (56%) in RPBE. Of 5 differences over 0.3 eV between those cases, r²SCAN+rVV10 had the right sign in 3, and was off by 0.45 eV (55%) on average. One reference was measured in supercritical CO₂, and one is our slope through two measured rates. No barrier of a metal precursor, or on a nitride, was checked. As a rough test of energies, one molecule's ligand exchanges in r²SCAN+rVV10 released this share of a whole cycle's measured heat, which includes the film's condensation: 72% for Al₂O₃. RPBE has no dispersion term, so can put a state that dispersion binds, as it does a large adsorbed molecule, far too high. The methods' agreement is therefore also counted without it."], "members": [{"member": "0", "note": "Its own record lists a doubt. Its largest rise ends at a product far above its lowest.", "r²SCAN+rVV10": -0.42, "HSE06-D3(BJ)": -0.52, "rev-vdW-DF2": -0.38, "RPBE": 0.22, "ωB97M-V": -0.48}, {"member": "1", "r²SCAN+rVV10": 0.76, "HSE06-D3(BJ)": 0.76, "rev-vdW-DF2": 0.69, "RPBE": 0.41, "ωB97M-V": 0.71}], "agreement": {"margin": 0.03, "all methods but RPBE": {"on_each_member's_sign": {"agree": 2, "disagree": 0}, "on_each_pair's_order": {"agree": 1, "disagree": 0}}, "all methods": {"on_each_member's_sign": {"agree": 1, "disagree": 1}, "on_each_pair's_order": {"agree": 1, "disagree": 0}}, "HSE06-D3(BJ) against r²SCAN+rVV10": {"on_each_member's_sign": {"agree": 2, "disagree": 0}, "on_each_pair's_order": {"agree": 1, "disagree": 0}, "mean_difference": -0.05, "mean_absolute_difference_as_percent_of_the_mean_size": 8.5, "mean_absolute_difference_in_changes_between_members_as_percent_of_their_mean_size": 8.5}, "rev-vdW-DF2 against r²SCAN+rVV10": {"on_each_member's_sign": {"agree": 2, "disagree": 0}, "on_each_pair's_order": {"agree": 1, "disagree": 0}, "mean_difference": -0.015, "mean_absolute_difference_as_percent_of_the_mean_size": 9.3, "mean_absolute_difference_in_changes_between_members_as_percent_of_their_mean_size": 9.3}, "ωB97M-V against r²SCAN+rVV10": {"on_each_member's_sign": {"agree": 2, "disagree": 0}, "on_each_pair's_order": {"agree": 1, "disagree": 0}, "mean_difference": -0.055, "mean_absolute_difference_as_percent_of_the_mean_size": 9.3, "mean_absolute_difference_in_changes_between_members_as_percent_of_their_mean_size": 0.8}, "RPBE against r²SCAN+rVV10": {"on_each_member's_sign": {"agree": 1, "disagree": 1}, "on_each_pair's_order": {"agree": 1, "disagree": 0}, "mean_difference": 0.145, "mean_absolute_difference_as_percent_of_the_mean_size": 83.9, "mean_absolute_difference_in_changes_between_members_as_percent_of_their_mean_size": 83.9}}}]}